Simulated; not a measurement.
{"formula": "Cu2O(SeO4)", "space_group": "C2/c", "property": "magnetic ordering temperature, exchange couplings and magnons", "method": {"name": "r²SCAN+U (U = 3 eV on Cu) fit to collinear orders' energies, with a classical Monte Carlo", "program": "The DFT code and UppASD 6.0.2", "known_error": "Our tests had too few crystals with such spins to give its error."}, "notes": ["The couplings are from the energies of collinear orders, with the relaxed crystal held. 27 runs were made, in cells of up to 32 atoms. The k-meshes have 30 to 60 points.", "The magnons are from linear spin-wave theory without anisotropy.", "Without a U, this fit gave KCuF₃ five times its measured temperature, so with spins on Cu its temperatures may be far too high.", "The Curie–Weiss temperature is much rougher than an ordering temperature, and can have the wrong sign where couplings compete.", "A coupling's neighbours are the number of such pairs that an atom of its first site has, on average.", "With the same couplings, quantum spins S would have mean-field and Curie–Weiss temperatures (S + 1)/S times as large as these classical ones.", "With a U the couplings and magnons may still be too strong. Classical spins order too low, which can hide that in the temperature.", "An element's sites are numbered as they come in the structure.", "The remaining notes are on the crystal's structure and ground state.", "In our tests on ten oxides and oxychlorides of divalent Cu, the gap in r²SCAN with a U missed measured ones by 0.4 eV on average, and was from 1.0 too narrow to 0.4 too wide.", "r²SCAN+U can choose the wrong magnetic order, or give one to a crystal that really has none."], "caution": "Some of these results are doubtful; see the notes after them.", "values": {"neel_temperature_K": 45, "mean_field_temperature_K": 67, "curie_weiss_temperature_K": -28, "model_keeps_the_order": true, "magnon_bandwidth_meV": 45, "fastest_magnon_speed_km_per_s": 11, "slowest_magnon_speed_km_per_s": 3.9, "mean_spins_with_what_they_induce_μB": {"Cu1": 1.0, "Cu2": 1.0}, "chief_couplings": [{"pair": "Cu1–Cu2", "distance_Å": 2.82, "neighbours": 2, "spins": "parallel", "J_meV": 1.72}, {"pair": "Cu1–Cu2", "distance_Å": 3.56, "neighbours": 2, "spins": "opposed", "J_meV": -1.73}, {"pair": "Cu2–Cu2", "distance_Å": 3.62, "neighbours": 2, "spins": "opposed", "J_meV": -2.67}, {"pair": "Cu2–Cu2", "distance_Å": 6.47, "neighbours": 2, "spins": "opposed", "J_meV": -4.63}]}, "structure": {"cell": {"a": 7.892, "b": 8.032, "c": 6.898, "beta": 121.83}, "sites": [["Cu", "4a", 0, 0, 0], ["Cu", "4c", 0.25, 0.25, 0], ["Se", "4e", 0, 0.355, 0.25], ["O", "4e", 0, 0.8724, 0.25], ["O", "8f", 0.1021, 0.222, 0.1543], ["O", "8f", 0.1783, 0.4678, 0.4473]], "relaxed_in": "r²SCAN+U (U = 3 eV on Cu)", "starting_structure": "a calculated one from the Alexandria database"}, "ground_state": {"method": "r²SCAN+U", "program": "dft", "energy_above_hull_meV_per_atom": 63, "magnetic_order": "antiferromagnetic"}, "notes_on_the_results": {"notes": ["They are fitted to E = −Σ J e·e over pairs of unit vectors, so a positive J favours parallel spins. There are 16 couplings, out to 6.6 Å, which take in those of longer bonds. Of the couplings, 12 are too small to tell from none, and taken as none. The fit has no separate term for one bond within that reach, at 6.34 Å, so its coupling is either missing or taken in by others. The fit misses the energies by 0.29 meV per spin, where those energies span 11 meV per spin. So large a misfit could hide weak couplings that matter, so the results are rough.", "All of one atom's couplings add up to: Cu1 +6.89, Cu2 +21.5 meV. In such a sum each counts as positive where it favours this order. In the model, parallel spins lie 11 meV per spin above this order, with the structure held.", "In the model this order is stable against every small turn, so no spiral, canting or other order lies lower.", "The remaining notes are on the crystal's structure and ground state.", "Another structure of this formula, one built by analogy with a form of Cu₂SO₅, in space group C2/m, lies 52 meV per atom below the crystal."]}, "run_times": {"this_property": ["r²SCAN+U single point, 25 runs (spin-polarised): from 10 s (16 atoms, 60 k-points) to 1.7 min (32 atoms, 36 k-points) on 16 vCPUs, summing to 10 min.", "r²SCAN+U single point, 2 runs (16 atoms, 60 k-points, spin-polarised): 28 to 36 s each on 4 vCPUs (Intel Xeon).", "UppASD, classical Heisenberg Monte Carlo temperature scan with the model's ground state and spin waves (4 spins and 12 couplings per cell, supercells of some thousands of spins): 16 s on 16 vCPUs (Intel Xeon).", "Together these used 2.8 vCPU-hours."]}}